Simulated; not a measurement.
{"formula": "YFeRuGe2", "space_group": "I-4m2", "property": "electric field gradients and quadrupole couplings", "method": {"name": "r²SCAN", "program": "dft", "known_error": "In our tests on 74 crystals, none a known magnet or with a U, 83 quadrupole couplings lay typically 10% from the measured ones, but small ones can be far off, and in four salts with nearly degenerate d orbitals Fe's Mössbauer splittings were mostly 1.6 to 3 times too large."}, "notes": ["The gradients are for atoms at rest. Vzz is the tensor's principal value of largest size. A coupling is the size of eQVzz/h, for the isotope's tabulated quadrupole moment Q (Stone, IAEA, INDC(NDS)-0833, 2021).", "The remaining notes are on the crystal's structure and ground state.", "r²SCAN puts the magnetic metals Cr, Fe and Co too low in energy beside many of their compounds, so one that has been made can seem unstable, most of all where that element is among its competing phases.", "r²SCAN can give a metal moments that are too large, or that the real one lacks, and can choose the wrong order."], "caution": "Some of these results are doubtful; see the notes after them.", "values": {"sites": {"Y": {"Vzz_1e21_V_per_m2": -3.82, "asymmetry": 0.04}, "Fe": {"Vzz_1e21_V_per_m2": -1.2, "asymmetry": 0.71}, "Ru": {"Vzz_1e21_V_per_m2": 0.38, "asymmetry": 0.43, "isotope": "101Ru", "quadrupole_coupling_size_MHz": 4.22, "highest_NQR_line_MHz": 1.22}, "Ge": {"Vzz_1e21_V_per_m2": 5.79, "asymmetry": 0.16, "Vzz_axis": "along c (towards a neighbouring Ge)", "isotope": "73Ge", "quadrupole_coupling_size_MHz": 27.5, "highest_NQR_line_MHz": 4.57}}}, "structure": {"cell": {"a": 3.985, "c": 10.737}, "sites": [["Y", "2a", 0, 0, 0], ["Fe", "2c", 0, 0.5, 0.25], ["Ru", "2d", 0, 0.5, 0.75], ["Ge", "4e", 0, 0, 0.3823]], "relaxed_in": "r²SCAN", "starting_structure": "a calculated one from the Open Quantum Materials Database"}, "ground_state": {"method": "r²SCAN", "program": "dft", "energy_above_hull_meV_per_atom": 24, "magnetic_order": "antiferromagnetic"}, "notes_on_the_results": {"notes": ["By Löwdin's projections, Ge's p orbital along the axis of Vzz holds 0.95 electrons, and the two across it 1.10 each on average. These counts move charge from anions to cations, so they compare only between sites with like neighbours, and to about 0.03 electron. In our tests an imbalance of under 0.2 electron followed the gradient poorly.", "At Y, Fe and Ru, a coarser mesh of k-points may change the gradient by up to a quarter, or by 0.04 × 10²¹ V/m² where it is small.", "The gradients are those of the magnetic state, whose order, uneven filling of the orbitals or slight distortion can give a site a gradient or an asymmetry that the structure's symmetry forbids. Where it makes a site's atoms differ, the largest is given. Vzz runs from +5.20 to +5.79 at Ge. An NQR line leaves out the hyperfine field of that order, which would split it."]}, "run_times": {"this_property": ["r²SCAN single point with electric field gradients, 2 runs (10 atoms, spin-polarised): 78 s (1,152 k-points) and 2.5 min (2,304 k-points) on 16 vCPUs (AMD EPYC).", "r²SCAN single point (10 atoms, 540 k-points, spin-polarised): 48 s on 16 vCPUs (AMD EPYC).", "Together these used 74 vCPU-minutes."]}}